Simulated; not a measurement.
{"material": "amorphous Al₀.₉Er₀.₁O₁.₅ on GaN", "family": "amorphous insulators on GaN and silicon carbide", "design": {"channel": "GaN", "host": "Al", "guest": "Er", "share": 0.1, "nitrogen": 0}, "what": "one periodic stack of amorphous Al₀.₉Er₀.₁O₁.₅ and GaN(0001), with two interfaces", "formula": "Al45Er5Ga120H18N120O84", "method": "Quenched from the melt with the learned potential PET-MAD, and partly relaxed in r²SCAN (our DFT code) with the channel's inner planes held. The barriers use this stack's line-up, HSE06 edges for the channel, and dielectric-dependent PBE0 edges for the vibrating glass. The channel is two mirrored halves, whose backs are capped with hydrogen and face each other across a gap.", "check_against_measurements": {"summary": "Barriers for holes were compared with 18 photoemission values from three groups, mostly of simple oxides on GaN. A change of insulator within one group's values was 0.63 eV off, against 1.03 eV for predicting no change, but among the metal oxides alone it was hardly better than predicting no change. Barriers for electrons failed the same check (1.6 eV off, no better than no change), and oxynitrides, the interface's own dipole and the other properties are unchecked.", "properties": {"barrier for holes": {"bar": "missed, with an error in a change of 0.63 eV, where 0.5 was allowed and predicting no change gives 1.03", "least_change_taken_as_resolved": "0.65 eV"}}, "failed": {"barrier for electrons": "an error in a change of 1.63 eV, against a bar of 0.50 and 1.60 for predicting no change"}}, "known_limit": "Against 12 measured cases on GaN and SiC, ten of this method's conduction edges were within about 0.8 eV, as often high as low. MgO's was about 3 eV too low, and that of an oxide of Al and Ti 1.5 eV too high. So a change in the barrier for electrons between insulators was no better than predicting none. Where our DFT code holds a lanthanide's 4f shell in the core, it uses pslibrary's PAW files with an added f projector. That projector was set by agreement with VASP, so a repeat in VASP isn't wholly independent.", "caveats": ["The learned potential treated Er as Y. DFT has Er with its 4f shell in the core, so the edges leave out any 4f levels.", "By our own rule, a cell is partly crystallised if its cations' strongest Bragg peak is over half a perfect crystal's. Glassy ones have 0.15 to 0.4 of it, and some lie between.", "The hybrid's gaps of these glasses can miss those of real films by about 2 eV either way. Silica's is 9.9 eV against a measured 8.9 (Afanas'ev and Stesmans, 2000), and MgO's barriers on GaN are 2.3 eV for holes and 0.1 for electrons, against a measured 1.2 and 2.8 (Supardan and colleagues, 2019)."], "against_photoemission": "This very pair wasn't compared. In the check's Al₂O₃ on GaN, the insulator's conduction edge over the channel's valence edge is 0.13 eV above the median of 3 series of measurements (whose values span 0.8 eV), and the barrier for holes is within 0.1 eV of the median of 2 series of measurements (whose values span 0.8 eV). This design may miss by another amount.", "quench_ps": 13.8, "partly_crystallised": false, "strongest_bragg_peak_of_the_cations": 0.281, "barriers_ev": {"electrons": 2.522, "holes": 1.475}, "r2scan_gap_at_one_k_point_ev": 1.637, "largest_force_left_ev_angstrom": 0.057, "structure_from_learned_potential": {"lattice_angstrom": [[9.567, 5.524, 0.0], [-9.567, 5.524, 0.0], [0.0, 0.0, 45.863]], "sites_fractional": [["Ga", 0.0079, 0.5053, 0.6159], ["Ga", 0.1659, 0.8346, 0.6087], ["Ga", 0.0027, 0.9963, 0.611], ["Ga", 0.1651, 0.3303, 0.6123], ["Ga", 0.3359, 0.6717, 0.6117], ["Ga", 0.3348, 0.1691, 0.61], ["Ga", 0.5027, 0.4952, 0.611], ["Ga", 0.6662, 0.8317, 0.6112], ["Ga", 0.5074, 0.0033, 0.6116], ["Ga", 0.669, 0.3336, 0.6122], ["Ga", 0.8363, 0.6696, 0.6106], ["Ga", 0.8365, 0.1749, 0.6133], ["N", 0.1688, 0.6665, 0.5974], ["N", 0.3384, 0.0019, 0.5985], ["N", 0.1662, 0.1656, 0.5968], ["N", 0.3351, 0.5005, 0.6001], ["N", 0.503, 0.835, 0.5971], ["N", 0.5036, 0.332, 0.5965], ["N", 0.6674, 0.6665, 0.5973], ["N", 0.8349, 0.0027, 0.6003], ["N", 0.6705, 0.1694, 0.5973], ["N", 0.8384, 0.5015, 0.6001], ["N", 0.9988, 0.8323, 0.5954], ["N", 0.0034, 0.3391, 0.5986], ["Ga", 0.1661, 0.6652, 0.5552], ["Ga", 0.3346, 0.0005, 0.5551], ["Ga", 0.1664, 0.1667, 0.5548], ["Ga", 0.3333, 0.4999, 0.5559], ["Ga", 0.5002, 0.8335, 0.5549], ["Ga", 0.5009, 0.3332, 0.5546], ["Ga", 0.6668, 0.6667, 0.5549], ["Ga", 0.8337, 0.001, 0.556], ["Ga", 0.6675, 0.1672, 0.5552], ["Ga", 0.8348, 0.4999, 0.5562], ["Ga", 0.9995, 0.8333, 0.5539], ["Ga", 0.0004, 0.3347, 0.556], ["N", 0.0, 0.5, 0.5412], ["N", 0.1667, 0.8333, 0.5412], ["N", 0.0, 0.0, 0.5412], ["N", 0.1667, 0.3333, 0.5412], ["N", 0.3333, 0.6667, 0.5412], ["N", 0.3333, 0.1667, 0.5412], ["N", 0.5, 0.5, 0.5412], ["N", 0.6667, 0.8333, 0.5412], ["N", 0.5, 0.0, 0.5412], ["N", 0.6667, 0.3333, 0.5412], ["N", 0.8333, 0.6667, 0.5412], ["N", 0.8333, 0.1667, 0.5412], ["Ga", 0.0, 0.5, 0.4985], ["Ga", 0.1667, 0.8333, 0.4985], ["Ga", 0.0, 0.0, 0.4985], ["Ga", 0.1667, 0.3333, 0.4985], ["Ga", 0.3333, 0.6667, 0.4985], ["Ga", 0.3333, 0.1667, 0.4985], ["Ga", 0.5, 0.5, 0.4985], ["Ga", 0.6667, 0.8333, 0.4985], ["Ga", 0.5, 0.0, 0.4985], ["Ga", 0.6667, 0.3333, 0.4985], ["Ga", 0.8333, 0.6667, 0.4985], ["Ga", 0.8333, 0.1667, 0.4985], ["N", 0.1667, 0.6667, 0.4846], ["N", 0.3333, 1.0, 0.4846], ["N", 0.1667, 0.1667, 0.4846], ["N", 0.3333, 0.5, 0.4846], ["N", 0.5, 0.8333, 0.4846], ["N", 0.5, 0.3333, 0.4846], ["N", 0.6667, 0.6667, 0.4846], ["N", 0.8333, 1.0, 0.4846], ["N", 0.6667, 0.1667, 0.4846], ["N", 0.8333, 0.5, 0.4846], ["N", 0.0, 0.8333, 0.4846], ["N", 1.0, 0.3333, 0.4846], ["Ga", 0.1667, 0.6667, 0.4419], ["Ga", 0.3333, 1.0, 0.4419], ["Ga", 0.1667, 0.1667, 0.4419], ["Ga", 0.3333, 0.5, 0.4419], ["Ga", 0.5, 0.8333, 0.4419], ["Ga", 0.5, 0.3333, 0.4419], ["Ga", 0.6667, 0.6667, 0.4419], ["Ga", 0.8333, 1.0, 0.4419], ["Ga", 0.6667, 0.1667, 0.4419], ["Ga", 0.8333, 0.5, 0.4419], ["Ga", 0.0, 0.8333, 0.4419], ["Ga", 1.0, 0.3333, 0.4419], ["N", 0.0, 0.5, 0.4279], ["N", 0.1667, 0.8333, 0.4279], ["N", 0.0, 0.0, 0.4279], ["N", 0.1667, 0.3333, 0.4279], ["N", 0.3333, 0.6667, 0.4279], ["N", 0.3333, 0.1667, 0.4279], ["N", 0.5, 0.5, 0.4279], ["N", 0.6667, 0.8333, 0.4279], ["N", 0.5, 0.0, 0.4279], ["N", 0.6667, 0.3333, 0.4279], ["N", 0.8333, 0.6667, 0.4279], ["N", 0.8333, 0.1667, 0.4279], ["Ga", 0.0, 0.5, 0.3853], ["Ga", 0.1667, 0.8333, 0.3853], ["Ga", 0.0, 0.0, 0.3853], ["Ga", 0.1667, 0.3333, 0.3853], ["Ga", 0.3333, 0.6667, 0.3853], ["Ga", 0.3333, 0.1667, 0.3853], ["Ga", 0.5, 0.5, 0.3853], ["Ga", 0.6667, 0.8333, 0.3853], ["Ga", 0.5, 0.0, 0.3853], ["Ga", 0.6667, 0.3333, 0.3853], ["Ga", 0.8333, 0.6667, 0.3853], ["Ga", 0.8333, 0.1667, 0.3853], ["N", 0.1667, 0.6667, 0.3713], ["N", 0.3333, 1.0, 0.3713], ["N", 0.1667, 0.1667, 0.3713], ["N", 0.3333, 0.5, 0.3713], ["N", 0.5, 0.8333, 0.3713], ["N", 0.5, 0.3333, 0.3713], ["N", 0.6667, 0.6667, 0.3713], ["N", 0.8333, 1.0, 0.3713], ["N", 0.6667, 0.1667, 0.3713], ["N", 0.8333, 0.5, 0.3713], ["N", 0.0, 0.8333, 0.3713], ["N", 1.0, 0.3333, 0.3713], ["H", 0.3333, 1.0, 0.3491], ["H", 0.1667, 0.1667, 0.3491], ["H", 0.3333, 0.5, 0.3491], ["H", 0.5, 0.8333, 0.3491], ["H", 0.6667, 0.6667, 0.3491], ["H", 0.6667, 0.1667, 0.3491], ["H", 0.8333, 0.5, 0.3491], ["H", 0.0, 0.8333, 0.3491], ["H", 1.0, 0.3333, 0.3491], ["Ga", 0.9996, 0.5002, 0.0004], ["Ga", 0.1628, 0.8305, 0.0012], ["Ga", 0.998, 0.9948, 0.9995], ["Ga", 0.1665, 0.3296, 0.0039], ["Ga", 0.33, 0.6686, 0.9994], ["Ga", 0.3323, 0.1621, 0.9972], ["Ga", 0.4945, 0.4943, 0.9978], ["Ga", 0.6634, 0.833, 0.0001], ["Ga", 0.5037, 0.0007, 0.0008], ["Ga", 0.6673, 0.3334, 0.0005], ["Ga", 0.835, 0.6674, 0.0022], ["Ga", 0.8336, 0.1662, 0.0029], ["N", 0.1636, 0.6651, 0.0145], ["N", 0.3341, 0.9981, 0.0129], ["N", 0.1667, 0.1599, 0.014], ["N", 0.3335, 0.5024, 0.0134], ["N", 0.4973, 0.8317, 0.0145], ["N", 0.4967, 0.3288, 0.013], ["N", 0.6619, 0.6637, 0.0128], ["N", 0.8335, 0.9994, 0.0143], ["N", 0.6679, 0.1672, 0.0148], ["N", 0.8333, 0.4978, 0.0147], ["N", 0.0003, 0.834, 0.0155], ["N", 0.9983, 0.3332, 0.015], ["Ga", 0.1665, 0.6665, 0.0568], ["Ga", 0.3336, 0.0004, 0.0561], ["Ga", 0.167, 0.1644, 0.0566], ["Ga", 0.3348, 0.5016, 0.0564], ["Ga", 0.4996, 0.833, 0.0567], ["Ga", 0.499, 0.3325, 0.0559], ["Ga", 0.6654, 0.666, 0.056], ["Ga", 0.8337, 0.9995, 0.0569], ["Ga", 0.6666, 0.1669, 0.0572], ["Ga", 0.8336, 0.4995, 0.057], ["Ga", 0.0003, 0.8338, 0.0573], ["Ga", 0.9996, 0.3339, 0.0574], ["N", 0.0, 0.5, 0.0706], ["N", 0.1667, 0.8333, 0.0706], ["N", 0.0, 0.0, 0.0706], ["N", 0.1667, 0.3333, 0.0706], ["N", 0.3333, 0.6667, 0.0706], ["N", 0.3333, 0.1667, 0.0706], ["N", 0.5, 0.5, 0.0706], ["N", 0.6667, 0.8333, 0.0706], ["N", 0.5, 0.0, 0.0706], ["N", 0.6667, 0.3333, 0.0706], ["N", 0.8333, 0.6667, 0.0706], ["N", 0.8333, 0.1667, 0.0706], ["Ga", 0.0, 0.5, 0.1133], ["Ga", 0.1667, 0.8333, 0.1133], ["Ga", 0.0, 0.0, 0.1133], ["Ga", 0.1667, 0.3333, 0.1133], ["Ga", 0.3333, 0.6667, 0.1133], ["Ga", 0.3333, 0.1667, 0.1133], ["Ga", 0.5, 0.5, 0.1133], ["Ga", 0.6667, 0.8333, 0.1133], ["Ga", 0.5, 0.0, 0.1133], ["Ga", 0.6667, 0.3333, 0.1133], ["Ga", 0.8333, 0.6667, 0.1133], ["Ga", 0.8333, 0.1667, 0.1133], ["N", 0.1667, 0.6667, 0.1272], ["N", 0.3333, 1.0, 0.1272], ["N", 0.1667, 0.1667, 0.1272], ["N", 0.3333, 0.5, 0.1272], ["N", 0.5, 0.8333, 0.1272], ["N", 0.5, 0.3333, 0.1272], ["N", 0.6667, 0.6667, 0.1272], ["N", 0.8333, 1.0, 0.1272], ["N", 0.6667, 0.1667, 0.1272], ["N", 0.8333, 0.5, 0.1272], ["N", 0.0, 0.8333, 0.1272], ["N", 1.0, 0.3333, 0.1272], ["Ga", 0.1667, 0.6667, 0.1699], ["Ga", 0.3333, 1.0, 0.1699], ["Ga", 0.1667, 0.1667, 0.1699], ["Ga", 0.3333, 0.5, 0.1699], ["Ga", 0.5, 0.8333, 0.1699], ["Ga", 0.5, 0.3333, 0.1699], ["Ga", 0.6667, 0.6667, 0.1699], ["Ga", 0.8333, 1.0, 0.1699], ["Ga", 0.6667, 0.1667, 0.1699], ["Ga", 0.8333, 0.5, 0.1699], ["Ga", 0.0, 0.8333, 0.1699], ["Ga", 1.0, 0.3333, 0.1699], ["N", 0.0, 0.5, 0.1838], ["N", 0.1667, 0.8333, 0.1838], ["N", 0.0, 0.0, 0.1838], ["N", 0.1667, 0.3333, 0.1838], ["N", 0.3333, 0.6667, 0.1838], ["N", 0.3333, 0.1667, 0.1838], ["N", 0.5, 0.5, 0.1838], ["N", 0.6667, 0.8333, 0.1838], ["N", 0.5, 0.0, 0.1838], ["N", 0.6667, 0.3333, 0.1838], ["N", 0.8333, 0.6667, 0.1838], ["N", 0.8333, 0.1667, 0.1838], ["Ga", 0.0, 0.5, 0.2265], ["Ga", 0.1667, 0.8333, 0.2265], ["Ga", 0.0, 0.0, 0.2265], ["Ga", 0.1667, 0.3333, 0.2265], ["Ga", 0.3333, 0.6667, 0.2265], ["Ga", 0.3333, 0.1667, 0.2265], ["Ga", 0.5, 0.5, 0.2265], ["Ga", 0.6667, 0.8333, 0.2265], ["Ga", 0.5, 0.0, 0.2265], ["Ga", 0.6667, 0.3333, 0.2265], ["Ga", 0.8333, 0.6667, 0.2265], ["Ga", 0.8333, 0.1667, 0.2265], ["N", 0.1667, 0.6667, 0.2405], ["N", 0.3333, 1.0, 0.2405], ["N", 0.1667, 0.1667, 0.2405], ["N", 0.3333, 0.5, 0.2405], ["N", 0.5, 0.8333, 0.2405], ["N", 0.5, 0.3333, 0.2405], ["N", 0.6667, 0.6667, 0.2405], ["N", 0.8333, 1.0, 0.2405], ["N", 0.6667, 0.1667, 0.2405], ["N", 0.8333, 0.5, 0.2405], ["N", 0.0, 0.8333, 0.2405], ["N", 1.0, 0.3333, 0.2405], ["H", 0.3333, 1.0, 0.2627], ["H", 0.1667, 0.1667, 0.2627], ["H", 0.3333, 0.5, 0.2627], ["H", 0.5, 0.8333, 0.2627], ["H", 0.6667, 0.6667, 0.2627], ["H", 0.6667, 0.1667, 0.2627], ["H", 0.8333, 0.5, 0.2627], ["H", 0.0, 0.8333, 0.2627], ["H", 1.0, 0.3333, 0.2627], ["O", 0.6892, 0.5957, 0.8104], ["Al", 0.0175, 0.332, 0.9473], ["Al", 0.9848, 0.7087, 0.7305], ["O", 0.8449, 0.1768, 0.9583], ["O", 0.517, 0.8445, 0.7066], ["O", 0.9541, 0.9569, 0.9599], ["O", 0.677, 0.2721, 0.8455], ["O", 0.0816, 0.327, 0.9136], ["O", 0.1958, 0.4253, 0.8569], ["O", 0.8228, 0.6427, 0.8602], ["O", 0.9339, 0.4261, 0.8789], ["O", 0.1303, 0.8095, 0.6474], ["Al", 0.1862, 0.4973, 0.7318], ["O", 0.8088, 0.9402, 0.7316], ["Al", 0.4942, 0.3039, 0.6696], ["O", 0.5399, 0.0241, 0.9604], ["O", 0.3933, 0.7374, 0.858], ["Al", 0.2644, 0.8901, 0.775], ["O", 0.474, 0.4496, 0.8431], ["Al", 0.9773, 0.7746, 0.8443], ["Al", 0.9514, 0.9607, 0.8154], ["O", 0.0328, 0.3751, 0.7037], ["O", 0.2539, 0.2205, 0.8839], ["Al", 0.9945, 0.8127, 0.6696], ["O", 0.1197, 0.1555, 0.7447], ["Al", 0.7327, 0.3187, 0.8091], ["O", 0.3258, 0.7124, 0.9603], ["Al", 0.4503, 0.6606, 0.8844], ["Al", 0.5124, 0.8435, 0.6674], ["Al", 0.7513, 0.7568, 0.7313], ["O", 0.8044, 0.2192, 0.7936], ["Al", 0.5593, 0.287, 0.7562], ["Al", 0.7118, 0.8227, 0.8998], ["O", 0.4712, 0.6938, 0.8008], ["O", 0.7134, 0.2977, 0.746], ["Al", 0.8838, 0.3891, 0.7597], ["Er", 0.4792, 0.499, 0.7931], ["O", 0.0646, 0.1072, 0.7959], ["O", 0.0644, 0.7004, 0.8603], ["O", 0.273, 0.0346, 0.7948], ["O", 0.7314, 0.1193, 0.7021], ["Al", 0.1582, 0.1407, 0.6663], ["O", 0.6438, 0.3037, 0.6522], ["O", 0.5578, 0.0058, 0.6511], ["O", 0.5762, 0.6764, 0.7488], ["O", 0.0235, 0.9523, 0.8521], ["O", 0.115, 0.8058, 0.7548], ["O", 0.2756, 0.32, 0.7857], ["Al", 0.9152, 0.5808, 0.8848], ["O", 0.316, 0.8376, 0.8068], ["O", 0.954, 0.8511, 0.7083], ["O", 0.3793, 0.9511, 0.7429], ["Al", 0.3225, 0.3832, 0.8652], ["O", 0.9526, 0.7972, 0.8075], ["O", 0.5055, 0.167, 0.6928], ["Al", 0.1015, 0.4434, 0.8851], ["Al", 0.8357, 0.6362, 0.7888], ["O", 0.201, 0.6084, 0.9054], ["O", 0.3473, 0.7267, 0.6512], ["Al", 0.9598, 0.8002, 0.9361], ["O", 0.6256, 0.7861, 0.6522], ["O", 0.006, 0.6734, 0.9179], ["O", 0.037, 0.4952, 0.9598], ["Al", 0.4393, 0.803, 0.8226], ["O", 0.5333, 0.7882, 0.9118], ["Al", 0.7451, 0.3074, 0.8812], ["O", 0.3085, 0.4347, 0.73], ["Al", 0.6762, 0.1808, 0.944], ["O", 0.6804, 0.1789, 0.9073], ["O", 0.8311, 0.7037, 0.651], ["O", 0.3124, 0.1362, 0.9563], ["O", 0.13, 0.2816, 0.6513], ["O", 0.4797, 0.4613, 0.958], ["O", 0.684, 0.3289, 0.9604], ["Al", 0.3521, 0.043, 0.7111], ["O", 0.0568, 0.3833, 0.7619], ["O", 0.0127, 0.1261, 0.6906], ["Er", 0.6818, 0.5194, 0.9359], ["Al", 0.3379, 0.7958, 0.7211], ["Al", 0.1487, 0.6615, 0.9387], ["Al", 0.0135, 0.5208, 0.6958], ["Al", 0.6722, 0.9846, 0.7261], ["O", 0.5708, 0.9834, 0.823], ["O", 0.223, 0.0996, 0.7001], ["O", 0.2966, 0.8798, 0.692], ["O", 0.5452, 0.4865, 0.65], ["O", 0.7941, 0.9487, 0.8111], ["O", 0.854, 0.6627, 0.9634], ["Al", 0.476, 0.8539, 0.9412], ["Al", 0.9898, 0.0207, 0.7196], ["O", 0.9655, 0.5312, 0.7339], ["O", 0.0531, 0.535, 0.6557], ["O", 0.8194, 0.9948, 0.9087], ["O", 0.2088, 0.6291, 0.7032], ["O", 0.4427, 0.3682, 0.6999], ["Al", 0.2337, 0.1445, 0.7763], ["Al", 0.6555, 0.1644, 0.6733], ["O", 0.1222, 0.9532, 0.9128], ["O", 0.5601, 0.263, 0.795], ["O", 0.6599, 0.8751, 0.9613], ["O", 0.7342, 0.4498, 0.8972], ["Al", 0.2555, 0.9745, 0.9381], ["Al", 0.7103, 0.0329, 0.7978], ["Al", 0.6621, 0.6522, 0.664], ["O", 0.1426, 0.8231, 0.9604], ["O", 0.7932, 0.7401, 0.9172], ["Al", 0.6519, 0.5918, 0.8481], ["O", 0.301, 0.0112, 0.8636], ["O", 0.322, 0.6778, 0.7503], ["O", 0.8346, 0.6848, 0.7521], ["Al", 0.4925, 0.7575, 0.7651], ["O", 0.3977, 0.4908, 0.8975], ["O", 0.6231, 0.7105, 0.8694], ["Al", 0.1981, 0.7241, 0.6689], ["Al", 0.1676, 0.0401, 0.8774], ["Er", 0.2838, 0.3183, 0.9299], ["O", 0.8551, 0.4831, 0.7918], ["Er", 0.2645, 0.8066, 0.879], ["Al", 0.0978, 0.2603, 0.7758], ["O", 0.0074, 0.6798, 0.692], ["O", 0.6549, 0.6418, 0.7018], ["O", 0.8384, 0.218, 0.6527], ["O", 0.3686, 0.1835, 0.7461], ["O", 0.1425, 0.305, 0.965], ["Al", 0.8266, 0.997, 0.9457], ["Al", 0.506, 0.5161, 0.7243], ["Al", 0.2908, 0.2599, 0.7221], ["Er", 0.445, 0.0877, 0.8266], ["O", 0.0374, 0.9787, 0.6502], ["Al", 0.9825, 0.2526, 0.6755], ["O", 0.5551, 0.4433, 0.7536], ["O", 0.6133, 0.9428, 0.7638], ["O", 0.3454, 0.8942, 0.9227], ["O", 0.3319, 0.201, 0.6495]]}, "structure_after_r2scan": {"lattice_angstrom": [[9.567, 5.524, 0.0], [-9.567, 5.524, 0.0], [0.0, 0.0, 45.863]], "sites_fractional": [["Ga", 0.0062, 0.5054, 0.6159], ["Ga", 0.1645, 0.8346, 0.6089], ["Ga", 0.0019, 0.9969, 0.6111], ["Ga", 0.1635, 0.3304, 0.6123], ["Ga", 0.3339, 0.672, 0.612], ["Ga", 0.3335, 0.1697, 0.6103], ["Ga", 0.5017, 0.4954, 0.6113], ["Ga", 0.6642, 0.8314, 0.6115], ["Ga", 0.5062, 0.0032, 0.6116], ["Ga", 0.6676, 0.3335, 0.6123], ["Ga", 0.835, 0.6703, 0.611], ["Ga", 0.8351, 0.1749, 0.6133], ["N", 0.1675, 0.6668, 0.5973], ["N", 0.3372, 0.0023, 0.5985], ["N", 0.1652, 0.166, 0.5967], ["N", 0.3341, 0.5011, 0.6002], ["N", 0.5016, 0.8349, 0.5972], ["N", 0.5025, 0.3325, 0.5965], ["N", 0.6662, 0.6668, 0.5973], ["N", 0.8334, 0.0023, 0.6003], ["N", 0.6694, 0.1694, 0.5973], ["N", 0.8369, 0.5021, 0.6001], ["N", 0.9975, 0.8327, 0.5955], ["N", 0.002, 0.3391, 0.5985], ["Ga", 0.166, 0.6653, 0.5553], ["Ga", 0.3346, 0.0007, 0.5554], ["Ga", 0.1663, 0.1667, 0.5549], ["Ga", 0.3332, 0.5, 0.5562], ["Ga", 0.5, 0.8335, 0.555], ["Ga", 0.5008, 0.3333, 0.5548], ["Ga", 0.6667, 0.6668, 0.5551], ["Ga", 0.8334, 0.0009, 0.5562], ["Ga", 0.6673, 0.1673, 0.5553], ["Ga", 0.8346, 0.5001, 0.5564], ["Ga", 0.9992, 0.8332, 0.5541], ["Ga", 0.0002, 0.3348, 0.556], ["N", 0.0, 0.5, 0.5412], ["N", 0.1667, 0.8333, 0.5412], ["N", 0.0, 0.0, 0.5412], ["N", 0.1667, 0.3333, 0.5412], ["N", 0.3333, 0.6667, 0.5412], ["N", 0.3333, 0.1667, 0.5412], ["N", 0.5, 0.5, 0.5412], ["N", 0.6667, 0.8333, 0.5412], ["N", 0.5, 0.0, 0.5412], ["N", 0.6667, 0.3333, 0.5412], ["N", 0.8333, 0.6667, 0.5412], ["N", 0.8333, 0.1667, 0.5412], ["Ga", 0.0, 0.5, 0.4985], ["Ga", 0.1667, 0.8333, 0.4985], ["Ga", 0.0, 0.0, 0.4985], ["Ga", 0.1667, 0.3333, 0.4985], ["Ga", 0.3333, 0.6667, 0.4985], ["Ga", 0.3333, 0.1667, 0.4985], ["Ga", 0.5, 0.5, 0.4985], ["Ga", 0.6667, 0.8333, 0.4985], ["Ga", 0.5, 0.0, 0.4985], ["Ga", 0.6667, 0.3333, 0.4985], ["Ga", 0.8333, 0.6667, 0.4985], ["Ga", 0.8333, 0.1667, 0.4985], ["N", 0.1667, 0.6667, 0.4846], ["N", 0.3333, 1.0, 0.4846], ["N", 0.1667, 0.1667, 0.4846], ["N", 0.3333, 0.5, 0.4846], ["N", 0.5, 0.8333, 0.4846], ["N", 0.5, 0.3333, 0.4846], ["N", 0.6667, 0.6667, 0.4846], ["N", 0.8333, 1.0, 0.4846], ["N", 0.6667, 0.1667, 0.4846], ["N", 0.8333, 0.5, 0.4846], ["N", 0.0, 0.8333, 0.4846], ["N", 1.0, 0.3333, 0.4846], ["Ga", 0.1667, 0.6667, 0.4419], ["Ga", 0.3333, 1.0, 0.4419], ["Ga", 0.1667, 0.1667, 0.4419], ["Ga", 0.3333, 0.5, 0.4419], ["Ga", 0.5, 0.8333, 0.4419], ["Ga", 0.5, 0.3333, 0.4419], ["Ga", 0.6667, 0.6667, 0.4419], ["Ga", 0.8333, 1.0, 0.4419], ["Ga", 0.6667, 0.1667, 0.4419], ["Ga", 0.8333, 0.5, 0.4419], ["Ga", 0.0, 0.8333, 0.4419], ["Ga", 1.0, 0.3333, 0.4419], ["N", 0.0, 0.5, 0.4279], ["N", 0.1667, 0.8333, 0.4279], ["N", 0.0, 0.0, 0.4279], ["N", 0.1667, 0.3333, 0.4279], ["N", 0.3333, 0.6667, 0.4279], ["N", 0.3333, 0.1667, 0.4279], ["N", 0.5, 0.5, 0.4279], ["N", 0.6667, 0.8333, 0.4279], ["N", 0.5, 0.0, 0.4279], ["N", 0.6667, 0.3333, 0.4279], ["N", 0.8333, 0.6667, 0.4279], ["N", 0.8333, 0.1667, 0.4279], ["Ga", 0.0, 0.5, 0.3853], ["Ga", 0.1667, 0.8333, 0.3853], ["Ga", 0.0, 0.0, 0.3853], ["Ga", 0.1667, 0.3333, 0.3853], ["Ga", 0.3333, 0.6667, 0.3853], ["Ga", 0.3333, 0.1667, 0.3853], ["Ga", 0.5, 0.5, 0.3853], ["Ga", 0.6667, 0.8333, 0.3853], ["Ga", 0.5, 0.0, 0.3853], ["Ga", 0.6667, 0.3333, 0.3853], ["Ga", 0.8333, 0.6667, 0.3853], ["Ga", 0.8333, 0.1667, 0.3853], ["N", 0.1667, 0.6667, 0.3713], ["N", 0.3333, 1.0, 0.3713], ["N", 0.1667, 0.1667, 0.3713], ["N", 0.3333, 0.5, 0.3713], ["N", 0.5, 0.8333, 0.3713], ["N", 0.5, 0.3333, 0.3713], ["N", 0.6667, 0.6667, 0.3713], ["N", 0.8333, 1.0, 0.3713], ["N", 0.6667, 0.1667, 0.3713], ["N", 0.8333, 0.5, 0.3713], ["N", 0.0, 0.8333, 0.3713], ["N", 1.0, 0.3333, 0.3713], ["H", 0.3333, 1.0, 0.3491], ["H", 0.1667, 0.1667, 0.3491], ["H", 0.3333, 0.5, 0.3491], ["H", 0.5, 0.8333, 0.3491], ["H", 0.6667, 0.6667, 0.3491], ["H", 0.6667, 0.1667, 0.3491], ["H", 0.8333, 0.5, 0.3491], ["H", 0.0, 0.8333, 0.3491], ["H", 1.0, 0.3333, 0.3491], ["Ga", 0.9998, 0.5006, 0.0001], ["Ga", 0.1626, 0.8312, 0.0008], ["Ga", 0.9978, 0.9952, 0.9993], ["Ga", 0.1671, 0.3303, 0.0034], ["Ga", 0.33, 0.6699, 0.999], ["Ga", 0.332, 0.163, 0.9967], ["Ga", 0.4946, 0.4947, 0.997], ["Ga", 0.6634, 0.8336, 0.9998], ["Ga", 0.5039, 0.0014, 0.0005], ["Ga", 0.6672, 0.3341, 0.0002], ["Ga", 0.8348, 0.6676, 0.002], ["Ga", 0.8341, 0.1668, 0.0024], ["N", 0.1636, 0.666, 0.0143], ["N", 0.3341, 0.9989, 0.0126], ["N", 0.1668, 0.1606, 0.0137], ["N", 0.3339, 0.5034, 0.013], ["N", 0.4974, 0.8327, 0.0143], ["N", 0.4967, 0.3294, 0.0128], ["N", 0.6618, 0.6641, 0.0127], ["N", 0.8339, 0.0002, 0.0142], ["N", 0.6684, 0.1678, 0.0145], ["N", 0.8337, 0.4981, 0.0146], ["N", 0.0003, 0.8345, 0.0153], ["N", 0.999, 0.3338, 0.0148], ["Ga", 0.1665, 0.6666, 0.0566], ["Ga", 0.3335, 0.0005, 0.0559], ["Ga", 0.1669, 0.1645, 0.0563], ["Ga", 0.3349, 0.5018, 0.0561], ["Ga", 0.4995, 0.8331, 0.0565], ["Ga", 0.4989, 0.3326, 0.0557], ["Ga", 0.6651, 0.6659, 0.0558], ["Ga", 0.8337, 0.9997, 0.0567], ["Ga", 0.6667, 0.167, 0.057], ["Ga", 0.8336, 0.4995, 0.0568], ["Ga", 0.0003, 0.8339, 0.0571], ["Ga", 0.9997, 0.3339, 0.0572], ["N", 0.0, 0.5, 0.0706], ["N", 0.1667, 0.8333, 0.0706], ["N", 0.0, 0.0, 0.0706], ["N", 0.1667, 0.3333, 0.0706], ["N", 0.3333, 0.6667, 0.0706], ["N", 0.3333, 0.1667, 0.0706], ["N", 0.5, 0.5, 0.0706], ["N", 0.6667, 0.8333, 0.0706], ["N", 0.5, 0.0, 0.0706], ["N", 0.6667, 0.3333, 0.0706], ["N", 0.8333, 0.6667, 0.0706], ["N", 0.8333, 0.1667, 0.0706], ["Ga", 0.0, 0.5, 0.1133], ["Ga", 0.1667, 0.8333, 0.1133], ["Ga", 0.0, 0.0, 0.1133], ["Ga", 0.1667, 0.3333, 0.1133], ["Ga", 0.3333, 0.6667, 0.1133], ["Ga", 0.3333, 0.1667, 0.1133], ["Ga", 0.5, 0.5, 0.1133], ["Ga", 0.6667, 0.8333, 0.1133], ["Ga", 0.5, 0.0, 0.1133], ["Ga", 0.6667, 0.3333, 0.1133], ["Ga", 0.8333, 0.6667, 0.1133], ["Ga", 0.8333, 0.1667, 0.1133], ["N", 0.1667, 0.6667, 0.1272], ["N", 0.3333, 1.0, 0.1272], ["N", 0.1667, 0.1667, 0.1272], ["N", 0.3333, 0.5, 0.1272], ["N", 0.5, 0.8333, 0.1272], ["N", 0.5, 0.3333, 0.1272], ["N", 0.6667, 0.6667, 0.1272], ["N", 0.8333, 1.0, 0.1272], ["N", 0.6667, 0.1667, 0.1272], ["N", 0.8333, 0.5, 0.1272], ["N", 0.0, 0.8333, 0.1272], ["N", 1.0, 0.3333, 0.1272], ["Ga", 0.1667, 0.6667, 0.1699], ["Ga", 0.3333, 1.0, 0.1699], ["Ga", 0.1667, 0.1667, 0.1699], ["Ga", 0.3333, 0.5, 0.1699], ["Ga", 0.5, 0.8333, 0.1699], ["Ga", 0.5, 0.3333, 0.1699], ["Ga", 0.6667, 0.6667, 0.1699], ["Ga", 0.8333, 1.0, 0.1699], ["Ga", 0.6667, 0.1667, 0.1699], ["Ga", 0.8333, 0.5, 0.1699], ["Ga", 0.0, 0.8333, 0.1699], ["Ga", 1.0, 0.3333, 0.1699], ["N", 0.0, 0.5, 0.1838], ["N", 0.1667, 0.8333, 0.1838], ["N", 0.0, 0.0, 0.1838], ["N", 0.1667, 0.3333, 0.1838], ["N", 0.3333, 0.6667, 0.1838], ["N", 0.3333, 0.1667, 0.1838], ["N", 0.5, 0.5, 0.1838], ["N", 0.6667, 0.8333, 0.1838], ["N", 0.5, 0.0, 0.1838], ["N", 0.6667, 0.3333, 0.1838], ["N", 0.8333, 0.6667, 0.1838], ["N", 0.8333, 0.1667, 0.1838], ["Ga", 0.0, 0.5, 0.2265], ["Ga", 0.1667, 0.8333, 0.2265], ["Ga", 0.0, 0.0, 0.2265], ["Ga", 0.1667, 0.3333, 0.2265], ["Ga", 0.3333, 0.6667, 0.2265], ["Ga", 0.3333, 0.1667, 0.2265], ["Ga", 0.5, 0.5, 0.2265], ["Ga", 0.6667, 0.8333, 0.2265], ["Ga", 0.5, 0.0, 0.2265], ["Ga", 0.6667, 0.3333, 0.2265], ["Ga", 0.8333, 0.6667, 0.2265], ["Ga", 0.8333, 0.1667, 0.2265], ["N", 0.1667, 0.6667, 0.2405], ["N", 0.3333, 1.0, 0.2405], ["N", 0.1667, 0.1667, 0.2405], ["N", 0.3333, 0.5, 0.2405], ["N", 0.5, 0.8333, 0.2405], ["N", 0.5, 0.3333, 0.2405], ["N", 0.6667, 0.6667, 0.2405], ["N", 0.8333, 1.0, 0.2405], ["N", 0.6667, 0.1667, 0.2405], ["N", 0.8333, 0.5, 0.2405], ["N", 0.0, 0.8333, 0.2405], ["N", 1.0, 0.3333, 0.2405], ["H", 0.3333, 1.0, 0.2627], ["H", 0.1667, 0.1667, 0.2627], ["H", 0.3333, 0.5, 0.2627], ["H", 0.5, 0.8333, 0.2627], ["H", 0.6667, 0.6667, 0.2627], ["H", 0.6667, 0.1667, 0.2627], ["H", 0.8333, 0.5, 0.2627], ["H", 0.0, 0.8333, 0.2627], ["H", 1.0, 0.3333, 0.2627], ["O", 0.6844, 0.5969, 0.8103], ["Al", 0.0183, 0.3331, 0.9469], ["Al", 0.9781, 0.7074, 0.7304], ["O", 0.8457, 0.1777, 0.9582], ["O", 0.5115, 0.8454, 0.7068], ["O", 0.9538, 0.9569, 0.9596], ["O", 0.6721, 0.2717, 0.8457], ["O", 0.082, 0.3298, 0.9132], ["O", 0.1919, 0.4257, 0.8566], ["O", 0.8194, 0.6443, 0.8601], ["O", 0.9313, 0.4278, 0.8786], ["O", 0.127, 0.8102, 0.6473], ["Al", 0.1823, 0.4974, 0.7316], ["O", 0.8031, 0.9412, 0.7316], ["Al", 0.4916, 0.3045, 0.6701], ["O", 0.5394, 0.0254, 0.9601], ["O", 0.3876, 0.7396, 0.8583], ["Al", 0.2575, 0.8898, 0.7752], ["O", 0.4693, 0.4532, 0.8429], ["Al", 0.9747, 0.7775, 0.8444], ["Al", 0.949, 0.9643, 0.8156], ["O", 0.0309, 0.3766, 0.7034], ["O", 0.2531, 0.2228, 0.8844], ["Al", 0.9929, 0.8159, 0.6699], ["O", 0.115, 0.157, 0.7448], ["Al", 0.7271, 0.3177, 0.8093], ["O", 0.3234, 0.7142, 0.96], ["Al", 0.4459, 0.6628, 0.8844], ["Al", 0.5075, 0.8431, 0.6678], ["Al", 0.7446, 0.7581, 0.7322], ["O", 0.7991, 0.2191, 0.7935], ["Al", 0.5535, 0.2878, 0.7571], ["Al", 0.7076, 0.8215, 0.8999], ["O", 0.4659, 0.6946, 0.801], ["O", 0.7042, 0.2937, 0.7461], ["Al", 0.8757, 0.3881, 0.7595], ["Er", 0.4762, 0.5035, 0.7934], ["O", 0.0626, 0.1126, 0.7965], ["O", 0.0624, 0.7042, 0.8607], ["O", 0.2665, 0.0345, 0.7949], ["O", 0.7264, 0.119, 0.7021], ["Al", 0.156, 0.1426, 0.6667], ["O", 0.6405, 0.3033, 0.6521], ["O", 0.5549, 0.0052, 0.651], ["O", 0.5704, 0.6766, 0.7494], ["O", 0.0219, 0.9558, 0.8521], ["O", 0.1096, 0.796, 0.7551], ["O", 0.274, 0.3253, 0.7854], ["Al", 0.9119, 0.5822, 0.8846], ["O", 0.3149, 0.8423, 0.8069], ["O", 0.9531, 0.8547, 0.7084], ["O", 0.3723, 0.9519, 0.7432], ["Al", 0.3188, 0.3846, 0.8653], ["O", 0.9488, 0.7991, 0.8076], ["O", 0.5009, 0.1659, 0.6923], ["Al", 0.099, 0.4455, 0.8848], ["Al", 0.8316, 0.6376, 0.789], ["O", 0.1975, 0.6116, 0.9048], ["O", 0.3425, 0.7274, 0.6513], ["Al", 0.9568, 0.7994, 0.936], ["O", 0.6203, 0.7847, 0.6523], ["O", 0.0008, 0.6723, 0.918], ["O", 0.0353, 0.4951, 0.9595], ["Al", 0.4352, 0.8039, 0.8229], ["O", 0.5302, 0.79, 0.9118], ["Al", 0.7424, 0.3081, 0.8809], ["O", 0.3045, 0.4354, 0.7294], ["Al", 0.6759, 0.1822, 0.9438], ["O", 0.6812, 0.18, 0.9072], ["O", 0.8288, 0.7067, 0.6511], ["O", 0.3098, 0.1378, 0.9558], ["O", 0.1266, 0.2816, 0.6511], ["O", 0.4799, 0.4606, 0.9573], ["O", 0.6831, 0.3302, 0.9601], ["Al", 0.3489, 0.0447, 0.7114], ["O", 0.0514, 0.3847, 0.7614], ["O", 0.0095, 0.1267, 0.6907], ["Er", 0.6826, 0.5196, 0.9358], ["Al", 0.3308, 0.7963, 0.7215], ["Al", 0.1437, 0.661, 0.9382], ["Al", 0.0067, 0.5195, 0.6957], ["Al", 0.6658, 0.9857, 0.7264], ["O", 0.5672, 0.9838, 0.8234], ["O", 0.2222, 0.1029, 0.7001], ["O", 0.2927, 0.8813, 0.6922], ["O", 0.5445, 0.4878, 0.6502], ["O", 0.7907, 0.9487, 0.8104], ["O", 0.8512, 0.6614, 0.9633], ["Al", 0.4714, 0.8558, 0.9406], ["Al", 0.9842, 0.0225, 0.72], ["O", 0.95, 0.5267, 0.7328], ["O", 0.0476, 0.5347, 0.6555], ["O", 0.8169, 0.9936, 0.9085], ["O", 0.2028, 0.6294, 0.7034], ["O", 0.4424, 0.3694, 0.7005], ["Al", 0.2312, 0.1486, 0.7769], ["Al", 0.6505, 0.1636, 0.6735], ["O", 0.1191, 0.9524, 0.9123], ["O", 0.5531, 0.2597, 0.7957], ["O", 0.6604, 0.8765, 0.9612], ["O", 0.7311, 0.4501, 0.8973], ["Al", 0.2521, 0.9759, 0.9377], ["Al", 0.706, 0.0334, 0.7981], ["Al", 0.6598, 0.6532, 0.6647], ["O", 0.1401, 0.8237, 0.9601], ["O", 0.7888, 0.7386, 0.9175], ["Al", 0.6481, 0.5936, 0.848], ["O", 0.2981, 0.0119, 0.8631], ["O", 0.3174, 0.6779, 0.7503], ["O", 0.8305, 0.6878, 0.7524], ["Al", 0.4865, 0.7581, 0.7654], ["O", 0.3927, 0.4928, 0.8977], ["O", 0.6185, 0.7118, 0.8694], ["Al", 0.1925, 0.7246, 0.6695], ["Al", 0.1665, 0.0424, 0.8773], ["Er", 0.2847, 0.3224, 0.9294], ["O", 0.8476, 0.4824, 0.7916], ["Er", 0.2616, 0.8099, 0.879], ["Al", 0.0952, 0.2645, 0.776], ["O", 0.0066, 0.6829, 0.6918], ["O", 0.6516, 0.6434, 0.7024], ["O", 0.8359, 0.2173, 0.6526], ["O", 0.3641, 0.1852, 0.7466], ["O", 0.1449, 0.308, 0.9643], ["Al", 0.8257, 0.9961, 0.9454], ["Al", 0.5025, 0.5162, 0.725], ["Al", 0.2875, 0.2615, 0.7224], ["Er", 0.4391, 0.0832, 0.8258], ["O", 0.0367, 0.9811, 0.6501], ["Al", 0.9801, 0.2536, 0.6755], ["O", 0.5506, 0.4448, 0.7547], ["O", 0.6075, 0.9434, 0.764], ["O", 0.3434, 0.8975, 0.9222], ["O", 0.3298, 0.2043, 0.6495]]}, "definitions": "The barrier for holes is the channel's valence edge less the insulator's, and that for electrons is the insulator's conduction edge less the channel's. By our own rule, the glass's valence edge passes over one filled level for every 20 anions, which in oxides usually puts it 0.2 to 0.7 eV under the highest, and with nitrogen can put it further. Its conduction edge passes over up to as many empty levels that are spread over fewer than ten atoms.", "run_times": ["r²SCAN and HSE06 on the channel's crystal in our DFT code (4 atoms): 11 s on 16 vCPUs (Intel Xeon).", "melt, quench and vibrations of the glass with PET-MAD, 6 runs (120 atoms): 1,157 to 2,822 s each on 4 vCPUs (AMD EPYC, Intel Xeon).", "r²SCAN relaxation of the glass in our DFT code, 6 runs (120 atoms): 134 to 721 s each on 16 vCPUs (AMD EPYC, Intel Xeon).", "levels of the glass in our DFT code, once with HSE06 and twice with dielectric-dependent PBE0, 6 runs (120 atoms): 161 to 387 s each on 16 vCPUs (AMD EPYC, Intel Xeon).", "melt and quench of the insulator on the channel with PET-MAD, 10 runs (302 atoms): 884 to 2,356 s each on 16 vCPUs (AMD EPYC, Intel Xeon).", "r²SCAN relaxation of the stack in our DFT code, 10 runs (392 atoms): 350 to 906 s each on 16 vCPUs (Intel Xeon)."]}